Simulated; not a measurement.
{"formula": "K2Pt", "space_group": "Fm-3m", "property": "effective masses", "method": {"name": "r²SCAN without spin–orbit coupling or phonons, as the bare bands' conductivity masses, averaged over each edge's carriers at 300 K", "program": "The DFT code and BoltzTraP2 26.3.1", "known_error": "We have no test on bands as narrow as its holes', whose masses depend strongly on the functional, and whose real carriers often hop as small polarons, while in our tests the electrons' masses of 12 semiconductors were 8% off HSE06's."}, "notes": ["The distance to the next band is the least at one k-point, among the states within 0.1 eV of the edge.", "Spin–orbit coupling on its heavy atoms can change the masses markedly.", "The remaining notes are on the crystal's structure and ground state.", "In an intermetallic compound, boride, carbide or silicide of a transition metal, the gap in r²SCAN can be too wide as well as too narrow.", "With spin–orbit coupling a gap in r²SCAN is usually too narrow, so it needn't be nearer the real one than the gap without."], "caution": "Some of these results are doubtful; see the notes after them.", "values": {"electron_mass_mₑ": 0.52, "electron_density_of_states_mass_mₑ": 1.3, "effective_density_of_conduction_states_at_300_K_per_cm3": 3.8e+19, "conduction_bottom_at": "L", "distance_to_the_next_conduction_band_eV": 2.63, "hole_mass_mₑ": 25, "hole_density_of_states_mass_mₑ": 32, "effective_density_of_valence_states_at_300_K_per_cm3": 4.5e+21, "valence_top_at": "X", "distance_to_the_next_valence_band_eV": 0.0}, "structure": {"cell": {"a": 7.547}, "sites": [["K", "8c", 0.25, 0.25, 0.25], ["Pt", "4a", 0, 0, 0]], "relaxed_in": "r²SCAN", "starting_structure": "a calculated one from the Materials Project"}, "ground_state": {"method": "r²SCAN", "program": "dft", "energy_above_hull_meV_per_atom": 139, "magnetic_order": "none"}, "notes_on_the_results": {"notes": ["HSE06 puts the valence top at W, so the holes' masses may differ from these.", "The remaining notes are on the crystal's structure and ground state.", "An estimate puts this formula's other structure higher. It rests on a stored DFT result in the DFT code's r²SCAN+rVV10, shifted by a fit to the scale of the DFT code's r²SCAN. Only the shift depends on a structure that a learned potential relaxed."]}, "run_times": {"this_property": ["r²SCAN single point with band energies, 6 runs (3 atoms, 5×5×5 k-mesh): from 6 s (bands at 29 k-points) to 13 s (bands at 320 k-points) on 4 vCPUs (AMD EPYC), summing to 50 s.", "BoltzTraP2, band interpolation and Boltzmann transport (3 atoms, 6 bands, 212 irreducible k-points): 20 s on 4 vCPUs (AMD EPYC).", "Together these used 4.7 vCPU-minutes."]}}